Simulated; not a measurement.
{"formula": "TaNiSi", "space_group": "P2_1/m", "property": "plasma frequency and Fermi velocity", "method": {"name": "r²SCAN", "program": "The DFT code and BoltzTraP2 26.3.1", "known_error": "In our tests on 28 metals, its plasma frequencies missed the measured ones by 13% in the median and were mostly too high, most of all in the magnets Fe and FeSn, at 1.7 and 2.6 times the measured."}, "notes": ["BoltzTraP2 interpolated the bands from 1768 irreducible k-points. The sums over the Fermi surface are at 300 K, without spin–orbit coupling. The plasma frequency is Drude's, unscreened. All electrons are taken to have one mean free path λ, which isn't calculated. Correlations that make electrons heavier are left out."], "caution": "The crystal's structure or ground state is in some doubt; see the notes after the results.", "structure": {"cell": {"a": 6.175, "b": 3.664, "c": 10.579, "beta": 90.65}, "sites": [["Ta", "2e", 0.014, 0.25, 0.2037], ["Ta", "2e", 0.5185, 0.25, 0.1171], ["Ta", "2e", 0.6469, 0.25, 0.4252], ["Ni", "2e", 0.0099, 0.25, 0.5891], ["Ni", "2e", 0.1607, 0.25, 0.9533], ["Ni", "2e", 0.643, 0.25, 0.7029], ["Si", "2e", 0.2252, 0.25, 0.4104], ["Si", "2e", 0.2794, 0.25, 0.7464], ["Si", "2e", 0.7804, 0.25, 0.922]], "relaxed_in": "r²SCAN", "starting_structure": "a calculated one from the Alexandria database"}, "values": {"plasma_frequency_eV": 1.73, "rms_fermi_velocity_1e5_m_per_s": 1.65, "resistivity_times_mean_free_path_1e-16_ohm_m2": 29.8, "lowest_plasma_frequency_eV": 1.4, "highest_plasma_frequency_eV": 1.92, "resistivity_times_mean_free_path_along_best_axis_1e-16_ohm_m2": 23.2, "resistivity_times_mean_free_path_along_worst_axis_1e-16_ohm_m2": 45.7}, "ground_state": {"method": "r²SCAN", "program": "dft", "energy_above_hull_meV_per_atom": 48, "magnetic_order": "none"}, "notes_on_the_results": {"notes": ["The plasma frequency is 1.92 eV along b, 1.84 at 25° from the normal to the bc plane and 1.40 at 6° from [10−1], with a root mean square of 1.73. On their own k-mesh, these sums have 0.56 states per eV and atom at the Fermi level.", "The resistivity times λ is 23.2 × 10⁻¹⁶ Ω m² along b, 27.9 at 25° from the normal to the bc plane and 45.7 at 5° from [10−1], with a harmonic mean of 29.8.", "The remaining notes are on the crystal's structure and ground state.", "The crystal lies 48 meV per atom above another structure of this formula, one from the Materials Project in space group Pnma."]}, "run_times": {"this_property": ["r²SCAN single point with band energies, 8 runs (18 atoms, 192 k-points): from 19 s (bands at 95 k-points) to 62 s (bands at 884 k-points) on 16 vCPUs (Intel Xeon), summing to 5.2 min.", "BoltzTraP2, band interpolation and Boltzmann transport, 4 runs (18 atoms, 7 bands): from 3 s (95 irreducible k-points) to 21 s (1,768 irreducible k-points) on 4 vCPUs (AMD EPYC), summing to 32 s.", "Together these used 85 vCPU-minutes."]}}